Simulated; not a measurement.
{"formula": "MgSn2F6", "space_group": "P2_1/c", "property": "Seebeck coefficient against doping and temperature", "of": {"carriers": "holes"}, "method": {"name": "Boltzmann equation at a constant relaxation time, on r²SCAN's bands with spin–orbit coupling", "program": "The DFT code and BoltzTraP2 26.3.1", "known_error": "In our only tests with gaps over 1 eV in r²SCAN, on three oxides and TiCoSb, whose gaps reach 2.2 eV, it fell short of all 14 measured coefficients, typically by a third."}, "notes": ["BoltzTraP2 interpolated the bands from 242 k-points that symmetry leaves distinct, and misses further points near the edges by about 1 meV.", "Each mass is that of one parabolic band with as many holes and the same conductivity or Seebeck coefficient.", "The values without an axis are for grains of all orientations side by side. In so low a symmetry the axes are the conductivity's principal ones, which are found anew at each doping and temperature.", "While one sign of carrier conducts, the coefficient depends on how the relaxation time changes with energy, and not on its length. The second set of values has scattering in proportion to the density of states, which in doped crystals missed measurements by more, nearly always falling short, and sometimes had the wrong sign.", "Doping only moves the Fermi level in the static crystal's bands, which is crude at 10²¹ per cm³. Phonon drag and polarons are left out, and whether the crystal can be so doped or so heated isn't calculated.", "The remaining notes are on the crystal's structure and ground state.", "The gap of a halide in r²SCAN is typically 25 to 35% too narrow, by our tests."], "caution": "Some of these results are doubtful; see the notes after them.", "values": {"net_doping_per_cm3": [1e+18, 1e+19, 1e+20, 1e+21], "seebeck_coefficient_microvolt_per_K": {"300 K": [733, 535, 339, 159], "600 K": [799, 601, 403, 205], "900 K": [818, 620, 421, 220]}, "seebeck_coefficient_with_scattering_by_density_of_states_microvolt_per_K": {"300 K": [655, 457, 263, 101], "600 K": [780, 582, 385, 204], "900 K": [839, 640, 443, 252]}, "seebeck_coefficient_by_axis_microvolt_per_K": {"best conducting": {"300 K": [745, 547, 351, 168], "600 K": [802, 603, 405, 205], "900 K": [816, 617, 418, 216]}, "second": {"300 K": [696, 497, 301, 123], "600 K": [792, 594, 396, 206], "900 K": [832, 634, 436, 240]}, "third": {"300 K": [692, 494, 298, 115], "600 K": [787, 589, 391, 202], "900 K": [827, 629, 431, 236]}}, "conductivity_over_relaxation_time_1e18_per_ohm_m_s": {"300 K": [0.0081, 0.081, 0.79, 6.9], "600 K": [0.0056, 0.056, 0.55, 5.1], "900 K": [0.0044, 0.044, 0.44, 4.1]}, "conductivity_over_relaxation_time_by_axis_1e18_per_ohm_m_s": {"best conducting": {"300 K": [0.019, 0.19, 1.8, 17], "600 K": [0.014, 0.14, 1.4, 13], "900 K": [0.011, 0.11, 1.1, 10]}, "second": {"300 K": [0.0036, 0.036, 0.34, 2.5], "600 K": [0.002, 0.02, 0.2, 1.8], "900 K": [0.0016, 0.016, 0.16, 1.5]}, "third": {"300 K": [0.0021, 0.021, 0.2, 1.4], "600 K": [0.0011, 0.011, 0.11, 0.97], "900 K": [0.00088, 0.0088, 0.088, 0.82]}}, "fermi_level_below_the_valence_band_top_eV": {"300 K": [-0.16, -0.1, -0.04, 0.04], "600 K": [-0.38, -0.26, -0.14, -0.01], "900 K": [-0.61, -0.43, -0.25, -0.06]}, "conductivity_mass_in_electron_masses": {"300 K": [3.5, 3.5, 3.5, 4.1], "600 K": [5.0, 5.0, 5.1, 5.5], "900 K": [6.4, 6.4, 6.4, 6.8]}, "seebeck_mass_in_electron_masses": {"300 K": [6.4, 6.4, 6.5, 6.6], "600 K": [5.3, 5.3, 5.3, 5.0], "900 K": [4.1, 4.1, 4.1, 3.8]}, "highest_power_factor_over_relaxation_time_1e10_W_per_m_K2_s": {"300 K": 17, "600 K": 22, "900 K": 20}, "doping_at_that_power_factor_per_cm3": {"300 K": 9e+20, "600 K": 1e+21, "900 K": 1e+21}, "seebeck_coefficient_at_that_power_factor_microvolt_per_K": {"300 K": 167, "600 K": 205, "900 K": 220}, "gap_of_these_bands_eV": 4.49}, "structure": {"cell": {"a": 5.533, "b": 7.756, "c": 9.393, "beta": 124.01}, "sites": [["Mg", "2a", 0, 0, 0], ["Sn", "4e", 0.2648, 0.1197, 0.7411], ["F", "4e", 0.1799, 0.1169, 0.2239], ["F", "4e", 0.2978, 0.6848, 0.6088], ["F", "4e", 0.2715, 0.1313, 0.9657]], "relaxed_in": "r²SCAN", "starting_structure": "a calculated one from the Alexandria database"}, "ground_state": {"method": "r²SCAN", "program": "dft", "energy_above_hull_meV_per_atom": 27, "magnetic_order": "none"}, "notes_on_the_results": {"notes": ["The bands have a gap of 4.49 eV, against a gap of 4.54 eV without spin–orbit coupling.", "Within 0.3 eV of their top, the valence bands have maxima at the zone-boundary point k = (0, 0.5, 0) (one valley, shared by 2 bands). Here k is in the reciprocal axes of the conventional cell. Valleys with a barrier of under 15 meV between them count as one.", "The highest power factor is sought among the dopings of 10¹⁷ to 10²¹ per cm³ that give the coefficient the carriers' own sign, and leave the Fermi level within 0.5 eV of the gap. At 600 and 900 K it is still rising at one of those limits.", "The remaining notes are on the crystal's structure and ground state.", "An estimate puts this formula's other structure higher. It rests on a stored DFT result in the DFT code's r²SCAN+rVV10, shifted by a fit to the scale of the DFT code's r²SCAN. Only the shift depends on a structure that a learned potential relaxed."]}, "run_times": {"this_property": ["r²SCAN+SOC single point with band energies, 3 runs (18 atoms, 36 k-points): from 12 s (bands at 28 k-points) to 83 s (bands at 212 k-points) on 16 vCPUs, summing to 2.3 min.", "BoltzTraP2, band interpolation and Boltzmann transport (18 atoms, 8 bands, 242 irreducible k-points): 4 s on 4 vCPUs (AMD EPYC).", "BoltzTraP2, band interpolation and search for valleys (18 atoms, 8 bands, 242 irreducible k-points): 3 s on 4 vCPUs (AMD EPYC).", "Together these used 37 vCPU-minutes."]}}